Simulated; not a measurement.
{"formula": "K2TlAuCl6", "space_group": "P-1", "property": "spin–orbit splittings at the band edges", "method": {"name": "r²SCAN with spin–orbit coupling", "program": "dft", "known_error": "In our tests on 11 semiconductors with no atom heavier than tellurium, r²SCAN's split-off energies were typically 5% under the measured ones (in Carrier and Wei, arXiv:cond-mat/0403409), while its gaps are usually too narrow, and its spin splittings have had only one test against measurement (Sakano et al., arXiv:1205.3005)."}, "notes": ["The bands, and so the gap, were made self-consistent with spin–orbit coupling, with no atom moved.", "The crystal has an inversion, which with time reversal keeps every level twofold, so no band's spins are split.", "Coordinates of k are in the reciprocal axes of the conventional cell."], "caution": "The crystal's structure or ground state is in some doubt; see the notes after the results.", "structure": {"cell": {"a": 6.822, "b": 6.888, "c": 7.628, "alpha": 96.4, "beta": 112.96, "gamma": 115.6}, "sites": [["K", "2i", 0.4861, 0.72, 0.2296], ["Tl", "1a", 0, 0, 0], ["Au", "1g", 0, 0.5, 0.5], ["Cl", "2i", 0.0292, 0.2979, 0.8245], ["Cl", "2i", 0.1392, 0.295, 0.3728], ["Cl", "2i", 0.4721, 0.1813, 0.1655]], "relaxed_in": "r²SCAN+rVV10", "starting_structure": "a calculated one from the Alexandria database"}, "values": {"r²SCAN_gap_without_the_coupling_eV": 0.71, "r²SCAN_gap_with_the_coupling_eV": 0.63, "valence_top_at": "zone-boundary point k = (0.5, 0, 0)", "conduction_bottom_at": "zone-boundary point k = (0.5, −0.5, 0)", "valence_spin_splitting_meV": 0, "valence_spin_splitting_coefficient_α_eV_Å": 0, "conduction_spin_splitting_meV": 0, "conduction_spin_splitting_coefficient_α_eV_Å": 0}, "ground_state": {"method": "r²SCAN+rVV10", "program": "dft", "energy_above_hull_meV_per_atom": 63, "magnetic_order": "none"}, "notes_on_the_results": {"notes": ["Without the coupling, neither edge is a threefold level that lies clear of the other bands, so no split-off energy is given.", "The remaining notes are on the crystal's structure and ground state.", "In our tests on compounds of Rh, Ir, Pd, Pt or Au with oxygen or a halogen, so narrow a gap in r²SCAN+rVV10 was typically 45 to 65% narrower than HSE06's, which may itself be too wide."]}, "run_times": {"this_property": ["r²SCAN single point (10 atoms, 48 k-points): 18 s on 4 vCPUs (Intel Xeon).", "r²SCAN single point (10 atoms, 150 k-points): 9 s on 16 vCPUs (Intel Xeon).", "r²SCAN single point with band energies, 4 runs (10 atoms, 100 k-points): from 8 s (bands at 15 k-points) to 18 s (bands at 31 k-points) on 16 vCPUs (Intel Xeon), summing to 51 s.", "r²SCAN+SOC single point with band energies (10 atoms, 4×4×4 k-mesh, with a search for the band edges over many further k-points): 20 s on 16 vCPUs (Intel Xeon).", "Together these used 23 vCPU-minutes."]}}